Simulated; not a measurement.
{"formula": "TiAu9", "space_group": "C2/m", "property": "electric field gradients and quadrupole couplings", "method": {"name": "r²SCAN", "program": "dft", "known_error": "These runs use's own PAW data, which differ from the ground state's."}, "notes": ["The gradients are for atoms at rest. Vzz is the tensor's principal value of largest size. A coupling is the size of eQVzz/h, for the isotope's tabulated quadrupole moment Q (Stone, IAEA, INDC(NDS)-0833, 2021). A site's number counts its element's sites in the structure's order.", "Spin–orbit coupling is left out, which can move the gradients at and beside Au. In our tests it moved some heavy elements' by next to nothing, and Bi's in Bi₂Se₃ by over half."], "caution": "Some of these results are doubtful; see the notes after them.", "values": {"sites": {"Ti": {"Vzz_1e21_V_per_m2": 1.32, "asymmetry": 0.8, "isotope": "49Ti", "quadrupole_coupling_size_MHz": 7.86, "highest_NQR_line_MHz": 1.57}, "Au1": {"Vzz_1e21_V_per_m2": -2.36, "asymmetry": 0.1, "Vzz_axis": "at 49° to its shortest bond (to Au)", "isotope": "197Au", "quadrupole_coupling_size_MHz": 31.2, "highest_NQR_line_MHz": 15.6}, "Au2": {"Vzz_1e21_V_per_m2": 5.21, "asymmetry": 0.3, "Vzz_axis": "at 69° to its shortest bond (to Au)", "isotope": "197Au", "quadrupole_coupling_size_MHz": 68.8, "highest_NQR_line_MHz": 35.0}, "Au3": {"Vzz_1e21_V_per_m2": 2.3, "asymmetry": 0.16, "Vzz_axis": "towards a neighbouring Au", "isotope": "197Au", "quadrupole_coupling_size_MHz": 30.4, "highest_NQR_line_MHz": 15.3}, "Au4": {"Vzz_1e21_V_per_m2": -5.84, "asymmetry": 0.48, "Vzz_axis": "at 50° to its shortest bond (to Au)", "isotope": "197Au", "quadrupole_coupling_size_MHz": 77.3, "highest_NQR_line_MHz": 40.1}, "Au5": {"Vzz_1e21_V_per_m2": -5.21, "asymmetry": 0.84, "Vzz_axis": "at 46° to its shortest bond (to Au)", "isotope": "197Au", "quadrupole_coupling_size_MHz": 68.9, "highest_NQR_line_MHz": 38.2}}}, "structure": {"cell": {"a": 9.142, "b": 4.068, "c": 9.31, "beta": 91.63}, "sites": [["Ti", "2a", 0, 0, 0], ["Au", "2d", 0, 0.5, 0.5], ["Au", "4i", 0.1022, 0, 0.2935], ["Au", "4i", 0.2, 0, 0.5998], ["Au", "4i", 0.2977, 0, 0.9061], ["Au", "4i", 0.4095, 0, 0.1944]], "relaxed_in": "r²SCAN", "starting_structure": "a guess, made by putting other elements into another crystal's structure, and relaxing or resizing it with learned potentials"}, "ground_state": {"method": "r²SCAN", "program": "dft", "energy_above_hull_meV_per_atom": 19, "magnetic_order": "none"}, "notes_on_the_results": {"notes": ["By Löwdin's projections in the DFT code, Au2's d orbitals hold 9.74 electrons, and dxy + dx²−y² − (dxz + dyz)/2 − dz² is +0.03, with z along the axis of Vzz; Au4's d orbitals hold 9.68 electrons, and dxy + dx²−y² − (dxz + dyz)/2 − dz² is −0.04, with z along the axis of Vzz; Au5's d orbitals hold 9.70 electrons, and dxy + dx²−y² − (dxz + dyz)/2 − dz² is −0.03, with z along the axis of Vzz. These counts move charge from anions to cations, so they compare only between sites with like neighbours, and to about 0.03 electron. A positive imbalance makes Vzz more positive, but uneven p orbitals, which aren't counted, often outweigh it.", "The gradient at Au1, Au2, Au3, Au4 and Au5 is less sure than the known error says. Those of linear gold(I) were 11 to 38% too small, and those of square-planar gold(III) up to 1.9 mm/s off, most of all where the measured one is near zero.", "At Ti, a coarser mesh of k-points may change the gradient by up to a quarter, or by 0.04 × 10²¹ V/m² where it is small.", "Where the asymmetry is near 1, Vzz's sign and axis say little."]}, "run_times": {"this_property": ["r²SCAN single point with electric field gradients (10 atoms, 2,430 k-points): 56 s on 16 vCPUs (Intel Xeon).", "r²SCAN single point with electric field gradients on a coarser k-mesh as a check (10 atoms, 1,176 k-points): 46 s on 16 vCPUs (Intel Xeon).", "r²SCAN single point (10 atoms, 576 k-points): 21 s on 16 vCPUs (AMD EPYC).", "Together these used 33 vCPU-minutes."]}}